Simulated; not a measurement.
{"formula": "BaLa2Ir", "space_group": "R3m", "property": "plasma frequency and Fermi velocity", "method": {"name": "r²SCAN", "program": "The DFT code and BoltzTraP2 26.3.1", "known_error": "In our tests on 28 metals, its plasma frequencies missed the measured ones by 13% in the median and were mostly too high, most of all in the magnets Fe and FeSn, at 1.7 and 2.6 times the measured."}, "notes": ["BoltzTraP2 interpolated the bands from 512 irreducible k-points. The sums over the Fermi surface are at 300 K, without spin–orbit coupling. The plasma frequency is Drude's, unscreened. All electrons are taken to have one mean free path λ, which isn't calculated. Correlations that make electrons heavier are left out.", "These are the figures of the magnetic order that is given, and can change much with that order."], "structure": {"cell": {"a": 4.32, "c": 30.308}, "sites": [["Ba", "3a", 0, 0, 0], ["La", "3a", 0, 0, 0.2173], ["La", "3a", 0, 0, 0.4546], ["Ir", "3a", 0, 0, 0.8363]], "relaxed_in": "r²SCAN", "starting_structure": "a calculated one from the Alexandria database"}, "values": {"plasma_frequency_eV": 1.78, "rms_fermi_velocity_1e5_m_per_s": 2.78, "resistivity_times_mean_free_path_1e-16_ohm_m2": 46.5, "lowest_plasma_frequency_eV": 1.16, "highest_plasma_frequency_eV": 2.02, "resistivity_times_mean_free_path_along_best_axis_1e-16_ohm_m2": 37.2, "resistivity_times_mean_free_path_along_worst_axis_1e-16_ohm_m2": 92.6}, "ground_state": {"method": "r²SCAN", "program": "dft", "energy_above_hull_meV_per_atom": null, "magnetic_order": "antiferromagnetic"}, "notes_on_the_results": {"notes": ["The plasma frequency is 2.02 eV in the ab plane and 1.16 along c, with a root mean square of 1.78. On their own k-mesh, these sums have 0.64 states per eV and atom at the Fermi level.", "The resistivity times λ is 37.2 × 10⁻¹⁶ Ω m² in the ab plane and 92.6 along c, with a harmonic mean of 46.5.", "The remaining notes are on the crystal's structure and ground state.", "The spin density's absolute value adds up to 1.03 μB per formula unit, and the moments within atomic spheres, without their signs, to 0.08. Before it's relaxed, this state lies 13.7 meV per atom below the one without spin. DFT often gives a metal weak moments that the real one lacks, so this one's may not be real.", "The lowest ferrimagnetic state lies 4.0 meV per atom above this one, with the full k-points and before either is relaxed.", "The energy above the hull has no value, since the competing phases weren't searched for spins that no one atom holds, which could lower them too."]}, "run_times": {"this_property": ["r²SCAN single point with band energies, 6 runs (8 atoms, 968 k-points, spin-polarised): from 5.6 min (bands at 32 k-points) to 16 min (bands at 320 k-points) on 4 vCPUs (Intel Xeon), summing to 67 min.", "r²SCAN single point with band energies (8 atoms, 968 k-points, bands at 512 k-points, spin-polarised): 5.9 min on 16 vCPUs (Intel Xeon).", "BoltzTraP2, band interpolation and Boltzmann transport, 4 runs (8 atoms, 14 bands): from 4 s (196 irreducible k-points) to 8 s (512 irreducible k-points) on 4 vCPUs (AMD EPYC), summing to 24 s.", "Together these used 6.0 vCPU-hours."]}}